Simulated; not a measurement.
{"formula": "Mg5Ag", "space_group": "Cm", "property": "plasma frequency and Fermi velocity", "method": {"name": "r²SCAN", "program": "The DFT code and BoltzTraP2 26.3.1", "known_error": "In our tests on 28 metals, its plasma frequencies missed the measured ones by 13% in the median and were mostly too high, most of all in the magnets Fe and FeSn, at 1.7 and 2.6 times the measured."}, "notes": ["BoltzTraP2 interpolated the bands from 3326 irreducible k-points. The sums over the Fermi surface are at 300 K, without spin–orbit coupling. The plasma frequency is Drude's, unscreened. All electrons are taken to have one mean free path λ, which isn't calculated. Correlations that make electrons heavier are left out."], "caution": "The crystal's structure or ground state is in some doubt; see the notes after the results.", "values": {"plasma_frequency_eV": 6.67, "rms_fermi_velocity_1e5_m_per_s": 11.1, "resistivity_times_mean_free_path_1e-16_ohm_m2": 12.7, "lowest_plasma_frequency_eV": 6.29, "highest_plasma_frequency_eV": 7.01, "resistivity_times_mean_free_path_along_best_axis_1e-16_ohm_m2": 12.0, "resistivity_times_mean_free_path_along_worst_axis_1e-16_ohm_m2": 13.9}, "structure": {"cell": {"a": 11.268, "b": 3.171, "c": 7.277, "beta": 105.5}, "sites": [["Mg", "2a", 0, 0, 0], ["Mg", "2a", 0.0323, 0, 0.6063], ["Mg", "2a", 0.3107, 0, 0.6881], ["Mg", "2a", 0.3609, 0, 0.2439], ["Mg", "2a", 0.6531, 0, 0.3377], ["Ag", "2a", 0.703, 0, 0.9384]], "relaxed_in": "r²SCAN", "starting_structure": "a calculated one from the Alexandria database"}, "ground_state": {"method": "r²SCAN", "program": "dft", "energy_above_hull_meV_per_atom": 39, "magnetic_order": "none"}, "notes_on_the_results": {"notes": ["The plasma frequency is 7.01 eV at 12° from [101], 6.70 at 13° from [10−1] and 6.29 along b, with a root mean square of 6.67. On their own k-mesh, these sums have 0.29 states per eV and atom at the Fermi level.", "The resistivity times λ is 12.0 × 10⁻¹⁶ Ω m² at 10° from [101], 12.5 at 15° from [10−1] and 13.9 along b, with a harmonic mean of 12.7.", "The remaining notes are on the crystal's structure and ground state.", "Another structure of this formula, one from the Materials Project in space group P-62m, lies 8 meV per atom below the crystal."]}, "run_times": {"this_property": ["r²SCAN single point with band energies, 8 runs (6 atoms, 400 k-points): from 8 s to 21 s (both of those: bands at 320 k-points) on 16 vCPUs, summing to 1.7 min.", "BoltzTraP2, band interpolation and Boltzmann transport, 3 runs (6 atoms): from 8 s (4 bands, 184 irreducible k-points) to 13 s (5 bands, 1,397 irreducible k-points) on 4 vCPUs (Intel Xeon), summing to 30 s.", "BoltzTraP2, band interpolation and Boltzmann transport (6 atoms, 5 bands, 3,326 irreducible k-points): 34 s on 32 vCPUs (AMD EPYC).", "Together these used 47 vCPU-minutes."]}}